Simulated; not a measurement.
{"formula": "La4IrS3", "space_group": "Cmmm", "property": "orbital make-up of the electronic states", "method": {"name": "r²SCAN+rVV10, with Löwdin's projections of the states", "program": "our DFT code", "known_error": "In our tests on 61 crystals, our DFT code and VASP agreed within 0.05 eV on a centre and 1 point on a share nine times in ten, but another choice of orbitals often changes a share by 10 to 60% of itself, and typically moves a centre by 0.1 eV, or by 0.3 for an early metal's d and 0.7 for a metal's p."}, "notes": ["Our DFT code projects the states on free atoms' orbitals, made orthogonal by Löwdin's method, and our own script averages over energy, so counts and shares are approximate.", "A shell's centre is the mean energy of the middle 80% of its filled states, over all its element's atoms, and its marks are the means around their 10% and 90% points. Its count includes its share of the bonds, so a formally empty shell has one too.", "Energies are from the Fermi level, and states are counted down to −12 eV, or −17 for La 5d and S 3p. A shell may have gaps between its marks, so its centre is a mean and needn't be a level. Weight in a distant band can pull a mark far out, and the centre too.", "Densities of states are of both spins, and are converged to about 5%, except beside narrow peaks and in dips. Those at the Fermi level are averaged over about 0.1 eV, so beside a steep edge they take in its tail.", "The rest of the states lies in shells that aren't named, such as most elements' outer s, or in no orbital, as between the atoms. Most metals' empty p shells aren't projected on, so their neighbours' counts and shares take in part of that weight.", "The d shell of La is wide enough to take in part of the neighbours' states, so its weight in the filled states and at the Fermi level can be too high.", "The f shell of La is empty in the free atom, so its count is mixed in from other states, and its weight in the filled states and at the Fermi level depends much on the projection.", "These states are calculated without spin–orbit coupling, which would split Ir 5d."], "values": {"filled_shells": {"La 5d": {"electrons_per_atom": 2.0, "centre_eV": -3.04, "lower_mark_eV": null, "upper_mark_eV": -0.2}, "La 4f": {"electrons_per_atom": 0.2, "centre_eV": -2.59, "lower_mark_eV": -4.4, "upper_mark_eV": -0.2}, "Ir 5d": {"electrons_per_atom": 8.0, "centre_eV": -2.57, "lower_mark_eV": -3.3, "upper_mark_eV": -2.2}, "S 3p": {"electrons_per_atom": 4.5, "centre_eV": -4.34, "lower_mark_eV": -5.1, "upper_mark_eV": -3.4}}, "states_at_the_fermi_level_per_eV_per_atom": 0.66, "mean_states_per_eV_per_atom_in_ranges_from_the_fermi_level": {"−1.5 to 0 eV": 0.25, "−0.3 to 0 eV": 0.79, "0 to 0.3 eV": 0.64, "0 to 1.5 eV": 0.71}, "shares_at_the_fermi_level_percent": {"La 5d": 72, "La 4f": 7, "Ir 5d": 5, "S 3p": 3, "the rest": 12}, "states_at_the_fermi_level_per_eV_per_atom_of_its_element": {"La 5d": 0.95, "La 4f": 0.097, "Ir 5d": 0.25, "S 3p": 0.059}}, "structure": {"cell": {"a": 8.397, "b": 12.011, "c": 4.12}, "sites": [["La", "4g", 0.2664, 0, 0], ["La", "4j", 0, 0.2485, 0.5], ["Ir", "2c", 0.5, 0, 0.5], ["S", "2d", 0, 0, 0.5], ["S", "4e", 0.25, 0.25, 0]], "relaxed_in": "r²SCAN+rVV10", "starting_structure": "a calculated one from the Alexandria database"}, "ground_state": {"method": "r²SCAN+rVV10", "program": "our DFT code", "energy_above_hull_meV_per_atom": 32, "magnetic_order": "none"}, "notes_on_the_results": {"notes": ["Part of La 5d lies far down, among the s bands, which pull its lower mark down to −7.7 eV, so that isn't given as a value.", "Within 1.5 eV of the Fermi level the density of states, per eV and atom and averaged over about 0.1 eV, is highest (1.23) at the upper end of that range. Unaveraged, it is under 0.002, as in a gap or a very light band, from about −2.08 to −0.88 eV."]}, "run_times": {"this_property": ["Our DFT code, r²SCAN+rVV10 single point with density of states (8 atoms, 225 k-points, 1,600-point k-mesh for the density of states): 25 s on 16 vCPUs (AMD EPYC)."]}}